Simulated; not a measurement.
{"formula": "SrAg2AsS4", "space_group": "I222", "property": "band gap", "method": {"name": "HSE06, without phonons or spin–orbit coupling", "program": "dft", "known_error": "In our tests HSE06 left no gap in two magnets that are measured to have one of about 1 eV or more."}, "notes": ["The calculation keeps the crystal's symmetry, so it could miss a gap that needs orbitals or charges to order, or atoms to pair."], "caution": "The crystal's structure or ground state is in some doubt; see the notes after the results.", "structure": {"cell": {"a": 6.804, "b": 7.041, "c": 7.74}, "sites": [["Ag", "4i", 0, 0, 0.304], ["Sr", "2b", 0.5, 0, 0], ["As", "2d", 0, 0.5, 0], ["S", "8k", 0.196, 0.3066, 0.1734]], "relaxed_in": "r²SCAN", "starting_structure": "a calculated one from the Alexandria database"}, "values": {"band_gap_eV": 0.0, "sizes_of_the_largest_moments_within_atomic_spheres_μB": {"S": 0.14}}, "ground_state": {"method": "r²SCAN", "program": "dft", "energy_above_hull_meV_per_atom": 105, "band_gap_eV": 0.0, "magnetic_order": "ferromagnetic", "kind_of_order_is_decided_in_this_method": false}, "notes_on_the_results": {"notes": ["The bands touch, cross or nearly do, so any gap is under 0.05 eV.", "The band edges aren't followed once the gap has closed, so how far the bands overlap or have crossed is unknown.", "It isn't counted as a half-metal in HSE06: the majority spin has a gap of 1.53 eV, but the Fermi level lies at or beyond its lower edge.", "The remaining notes are on the crystal's structure and ground state.", "The magnetic order is undecided, since a rougher run with opposed spins, which are slight within the atomic spheres, ended near or below parallel spins and wasn't followed up. DFT often gives a metal weak moments that the real one lacks, so this one's may not be real."]}, "run_times": {"this_property": ["HSE06 single point with band energies (8 atoms, 96 k-points, bands at 8 k-points, spin-polarised): 40 s on 16 vCPUs (AMD EPYC).", "PBEsol+U single point (8 atoms, 16 k-points, spin-polarised): 5 s on 4 vCPUs (AMD EPYC).", "HSE06 single point (8 atoms, 96 k-points, spin-polarised): 39 s on 16 vCPUs (AMD EPYC).", "Together these used 21 vCPU-minutes."]}}